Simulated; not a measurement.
{"formula": "MgTiO3", "space_group": "R3c", "property": "infrared spectrum", "method": {"name": "r²SCAN, from the harmonic vibrations at Γ and the Born charges", "program": "dft", "known_error": "In our tests of r²SCAN on 200 measured infrared and Raman lines of 41 crystals, half of the frequencies were within 1.6% and nine in ten within 7%, soft ones worst, but no intensity was compared with a measurement."}, "notes": ["By symmetry, the optical modes are 4A1 + 9E, seen in both Raman and infrared spectra; and 5A2, seen in neither.", "The lines are at their harmonic, transverse frequencies. Stability away from Γ wasn't calculated. Only some are described one by one, mostly the strongest. Intensities are areas, averaged over directions and for a mole of the formula as it's written. A relative one has the largest as 100, and is null where symmetry forbids the line. Brackets give the direction of the field that is absorbed. Only the main shares of the kinetic energy are given. A line with no motion named may still stretch bonds.", "The remaining notes are on the crystal's structure and ground state.", "In a wide-gap oxide of Ti, V, Nb, Ta, Mo or W, the gap in r²SCAN is typically 0 to 15% below the measured edge of absorption, by our tests."], "caution": "The crystal's structure or ground state is in some doubt; see the notes after the results.", "values": {"infrared_active_lines": 13, "strongest_line_cm-1": 408, "its_intensity_km_per_mol": 1663, "total_intensity_km_per_mol": 6573, "highest_polar_longitudinal_frequency_cm-1": 834, "lines": [{"frequency_cm-1": 250, "symmetry": "E (⊥ c)", "relative_intensity": 71, "raman_active": true, "kinetic_energy": "O 68%, Ti 27%"}, {"frequency_cm-1": 301, "symmetry": "A1 (∥ c)", "relative_intensity": 50, "raman_active": true, "kinetic_energy": "O 61%, Ti 39%", "motion": "stretches Ti–O"}, {"frequency_cm-1": 320, "symmetry": "E (⊥ c)", "relative_intensity": 20, "raman_active": true, "kinetic_energy": "O 75%"}, {"frequency_cm-1": 365, "symmetry": "E (⊥ c)", "relative_intensity": 21, "raman_active": true, "kinetic_energy": "Mg 50%, O 39%"}, {"frequency_cm-1": 408, "symmetry": "E (⊥ c)", "relative_intensity": 100, "raman_active": true, "kinetic_energy": "O 60%, Mg 38%"}, {"frequency_cm-1": 449, "symmetry": "A1 (∥ c)", "relative_intensity": 10, "raman_active": true, "kinetic_energy": "O 90%"}, {"frequency_cm-1": 590, "symmetry": "E (⊥ c)", "relative_intensity": 56, "raman_active": true, "kinetic_energy": "O 95%", "motion": "stretches Ti–O"}, {"frequency_cm-1": 601, "symmetry": "A1 (∥ c)", "relative_intensity": 41, "raman_active": true, "kinetic_energy": "O 96%", "motion": "stretches Ti–O"}, {"frequency_cm-1": 628, "symmetry": "E (⊥ c)", "relative_intensity": 9, "raman_active": true, "kinetic_energy": "O 69%, Ti 30%", "motion": "stretches Ti–O"}, {"frequency_cm-1": 797, "symmetry": "A2", "relative_intensity": null, "raman_active": false, "kinetic_energy": "O 96%", "motion": "stretches Ti–O"}], "all_absorbing_lines_cm-1": [250, 286, 301, 308, 320, 333, 365, 408, 449, 461, 590, 601, 628], "their_relative_intensities": [71, 5, 50, 4, 20, 0, 21, 100, 10, 8, 56, 41, 9]}, "structure": {"cell": {"a": 5.069, "c": 13.743}, "sites": [["Mg", "6a", 0, 0, 0], ["Ti", "6a", 0, 0, 0.2141], ["O", "18b", 0.0425, 0.3465, 0.2734]], "relaxed_in": "r²SCAN", "starting_structure": "a calculated one from the Materials Cloud three-dimensional crystals database, as copied in the data set Massive Atomic Diversity"}, "ground_state": {"method": "r²SCAN", "program": "dft", "energy_above_hull_meV_per_atom": 21, "magnetic_order": "none"}, "notes_on_the_results": {"notes": ["The Born charges, as means over directions and each element's atoms, are 2.15 for Mg, 5.31 for Ti and −2.49 for O.", "The remaining notes are on the crystal's structure and ground state.", "The crystal lies 21 meV per atom above another structure of this formula, a measured one (COD 9003758) in space group R-3."]}, "run_times": {"this_property": ["r²SCAN DFPT Γ-point phonons, permittivity and Born charges with their ground state (10 atoms, 108 k-points, 144-point k-mesh for the field's response in a reduced basis): 2.5 min on 16 vCPUs (Intel Xeon)."]}}